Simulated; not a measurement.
{"formula": "TaRu2Te6", "space_group": "C2/m", "property": "plasma frequency and Fermi velocity", "method": {"name": "r²SCAN+rVV10", "program": "The DFT code and BoltzTraP2 26.3.1", "known_error": "In our tests on 28 metals, its plasma frequencies missed the measured ones by 13% in the median and were mostly too high, most of all in the magnets Fe and FeSn, at 1.7 and 2.6 times the measured."}, "notes": ["BoltzTraP2 interpolated the bands from 263 irreducible k-points. The sums over the Fermi surface are at 300 K, without spin–orbit coupling. The plasma frequency is Drude's, unscreened. All electrons are taken to have one mean free path λ, which isn't calculated. Correlations that make electrons heavier are left out.", "These are the figures of the magnetic order that is given, and can change much with that order."], "caution": "The crystal's structure or ground state is in some doubt; see the notes after the results.", "values": {"plasma_frequency_eV": 1.73, "rms_fermi_velocity_1e5_m_per_s": 2.18, "resistivity_times_mean_free_path_1e-16_ohm_m2": 39.4, "lowest_plasma_frequency_eV": 1.04, "highest_plasma_frequency_eV": 2.34, "resistivity_times_mean_free_path_along_best_axis_1e-16_ohm_m2": 23.2, "resistivity_times_mean_free_path_along_worst_axis_1e-16_ohm_m2": 86.0, "spin_polarisation_of_current_percent": 13}, "structure": {"cell": {"a": 14.239, "b": 3.756, "c": 10.38, "beta": 122.48}, "sites": [["Ru", "4i", 0.3598, 0, 0.7076], ["Ta", "2a", 0, 0, 0], ["Te", "4i", 0.0013, 0, 0.2689], ["Te", "4i", 0.3001, 0, 0.4106], ["Te", "4i", 0.3305, 0, 0.9314]], "relaxed_in": "r²SCAN+rVV10", "starting_structure": "a calculated one from the Open Quantum Materials Database"}, "ground_state": {"method": "r²SCAN+rVV10", "program": "dft", "energy_above_hull_meV_per_atom": 125, "magnetic_order": "ferromagnetic", "kind_of_order_is_decided_in_this_method": false}, "notes_on_the_results": {"notes": ["The plasma frequency is 2.34 eV along b, 1.55 at 4° from the normal to the ab plane and 1.04 at 4° from a, with a root mean square of 1.73.", "The resistivity times λ is 23.2 × 10⁻¹⁶ Ω m² along b, 46.4 at 5° from the normal to the ab plane and 86.0 at 5° from a, with a harmonic mean of 39.4.", "The mean plasma frequency is 1.30 eV for the majority spin and 1.14 eV for the minority spin, which add in squares. In these sums the two spins have 0.29 and 0.34 states per eV and atom, with root-mean-square velocities of 2.41 and 1.96 × 10⁵ m/s. With one relaxation time, the current's spin polarisation is 13%, in favour of the majority spin.", "The remaining notes are on the crystal's structure and ground state.", "The magnetic order is undecided, since the lowest states are too close to rank with confidence. DFT often gives a metal weak moments that the real one lacks, so this one's may not be real."]}, "run_times": {"this_property": ["r²SCAN+rVV10 single point with band energies, 3 runs (9 atoms, 432 k-points, spin-polarised): from 25 s (bands at 104 k-points) to 38 s (bands at 320 k-points) on 16 vCPUs (AMD EPYC), summing to 92 s.", "BoltzTraP2, band interpolation and Boltzmann transport, 2 runs (9 atoms, 8 bands): 4 s (104 irreducible k-points) and 4 s (263 irreducible k-points) on 4 vCPUs (AMD EPYC).", "Together these used 25 vCPU-minutes."]}}